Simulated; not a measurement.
{"formula": "CuPO3", "space_group": "R-3", "property": "band gap", "method": {"name": "HSE06, without phonons or spin–orbit coupling, but for the values that name the coupling", "program": "dft", "known_error": "In our tests on 80 compounds of Cu or Ag, HSE06 missed the measured gap by 0.35 eV on average, and was usually too narrow."}, "notes": ["Coordinates of k are in the reciprocal axes of the conventional cell.", "The remaining notes are on the crystal's structure and ground state.", "r²SCAN binds monovalent Cu in oxides too weakly against divalent Cu and the metal, by about 0.1 eV for each Cu atom in our test against measurement. So it makes Cu₂O unstable against CuO and Cu, though the real one is stable."], "structure": {"cell": {"a": 16.677, "c": 5.736}, "sites": [["Cu", "18f", 0.0237, 0.4109, 0.0196], ["P", "18f", 0.0514, 0.8511, 0.9883], ["O", "18f", 0.0404, 0.8002, 0.7665], ["O", "18f", 0.0422, 0.1541, 0.9279], ["O", "18f", 0.0718, 0.5746, 0.8629]], "relaxed_in": "r²SCAN", "starting_structure": "a calculated one from the Alexandria database"}, "values": {"band_gap_eV": 3.59, "gap_type": "indirect", "valence_top_at": "zone-boundary point k = (0, 1, 0.5)", "conduction_bottom_at": "Γ", "least_direct_gap_eV": 3.73, "least_direct_gap_at": "Γ", "band_gap_with_spin_orbit_eV": 3.58}, "ground_state": {"method": "r²SCAN", "program": "dft", "energy_above_hull_meV_per_atom": 73, "band_gap_eV": 2.24, "magnetic_order": "none"}, "notes_on_the_results": {"notes": ["The gap with spin–orbit coupling is HSE06's, less the 0.01 eV that the coupling takes from the gap in r²SCAN on this structure."]}, "run_times": {"this_property": ["HSE06 single point with band energies (30 atoms, 28 k-points, bands at 2 k-points): 42 s on 16 vCPUs (AMD EPYC).", "r²SCAN+SOC single point with band energies (30 atoms, 28 k-points, with a search for the band edges over many further k-points): 18 s on 16 vCPUs (AMD EPYC).", "Together these used 16 vCPU-minutes.", "Of these, the runs added for a study of the band edges with spin–orbit coupling (methods run: r²SCAN+SOC) used 4.8 vCPU-minutes.", "A calculation may also rest on runs that weren't added for it."]}}